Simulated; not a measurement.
{"formula": "Ru2SnSi", "space_group": "P4/mmm", "property": "plasma frequency and Fermi velocity", "method": {"name": "r²SCAN", "program": "The DFT code and BoltzTraP2 26.3.1", "known_error": "In our tests on 28 metals, its plasma frequencies missed the measured ones by 13% in the median and were mostly too high, most of all in the magnets Fe and FeSn, at 1.7 and 2.6 times the measured."}, "notes": ["BoltzTraP2 interpolated the bands from 15312 irreducible k-points. The sums over the Fermi surface are at 300 K, without spin–orbit coupling. The plasma frequency is Drude's, unscreened. All electrons are taken to have one mean free path λ, which isn't calculated. Correlations that make electrons heavier are left out."], "values": {"plasma_frequency_eV": 5.22, "rms_fermi_velocity_1e5_m_per_s": 7.37, "resistivity_times_mean_free_path_1e-16_ohm_m2": 14.3, "lowest_plasma_frequency_eV": 4.42, "highest_plasma_frequency_eV": 5.57, "resistivity_times_mean_free_path_along_best_axis_1e-16_ohm_m2": 12.6, "resistivity_times_mean_free_path_along_worst_axis_1e-16_ohm_m2": 20.0}, "structure": {"cell": {"a": 3.003, "c": 6.414}, "sites": [["Ru", "2g", 0, 0, 0.2824], ["Sn", "1c", 0.5, 0.5, 0], ["Si", "1d", 0.5, 0.5, 0.5]], "relaxed_in": "r²SCAN", "starting_structure": "a calculated one from the Alexandria database"}, "ground_state": {"method": "r²SCAN", "program": "dft", "energy_above_hull_meV_per_atom": 102, "magnetic_order": "none"}, "notes_on_the_results": {"notes": ["The plasma frequency is 5.57 eV in the ab plane and 4.42 along c, with a root mean square of 5.22. On their own k-mesh, these sums have 0.28 states per eV and atom at the Fermi level.", "The resistivity times λ is 12.6 × 10⁻¹⁶ Ω m² in the ab plane and 20.0 along c, with a harmonic mean of 14.3."]}, "run_times": {"this_property": ["r²SCAN single point with band energies, 8 runs (4 atoms, 726 k-points): from 9 s (bands at 320 k-points) to 18 s (bands at 752 k-points) on 4 vCPUs (Intel Xeon), summing to 2.0 min.", "r²SCAN single point with band energies, 9 runs (4 atoms, 726 k-points): from 5 s (bands at 2,552 k-points) to 17 s (bands at 2,776 k-points) on 16 vCPUs, summing to 85 s.", "BoltzTraP2, band interpolation and Boltzmann transport, 4 runs (4 atoms): from 11 s (5 bands, 312 irreducible k-points) to 44 s (5 bands, 2,040 irreducible k-points) on 4 vCPUs (AMD EPYC), summing to 80 s.", "BoltzTraP2, band interpolation and Boltzmann transport, 2 runs (4 atoms, 5 bands): 2.7 min (5,552 irreducible k-points) and 22 min (15,312 irreducible k-points) on 32 vCPUs.", "Together these used 14 vCPU-hours."]}}